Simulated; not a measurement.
{"formula": "IrWO6", "space_group": "P2_1/c", "property": "magnetocrystalline anisotropy and orbital moments", "method": {"name": "r²SCAN with spin–orbit coupling, by second variation with a local stand-in for r²SCAN's exchange–correlation kernel in the spins' response", "program": "dft", "known_error": "On 20 ferromagnetic metals in our tests, given their measured structures and orders, it had the measured easy direction for 15 and the anisotropy constant within a factor of two for 10, but another order can reverse its sign."}, "notes": ["These values belong to the calculated collinear order, which may well not be the real one, and another order would have others.", "The finest k-mesh has 1,536 points, with 118 empty bands and a smearing of 0.1 eV.", "An element's sites are numbered as they come in the structure.", "The remaining notes are on the crystal's structure and ground state.", "Without a U, r²SCAN can turn an insulating oxide or halide with moments into a metal.", "The magnetic orders were compared without spin–orbit coupling, which is strong on Ir, and can change which is lowest.", "r²SCAN can give a metal moments that are too large, or that the real one lacks, and can choose the wrong order."], "structure": {"cell": {"a": 5.217, "b": 5.268, "c": 9.097, "beta": 125}, "sites": [["Ir", "2a", 0, 0, 0], ["W", "2d", 0.5, 0, 0.5], ["O", "4e", 0.1821, 0.2118, 0.4724], ["O", "4e", 0.3046, 0.0077, 0.2494], ["O", "4e", 0.2613, 0.7106, 0.4722]], "relaxed_in": "r²SCAN", "starting_structure": "a calculated one from the Alexandria database"}, "values": {"anisotropy_constant_MJ_per_m3": null}, "ground_state": {"method": "r²SCAN", "program": "dft", "energy_above_hull_meV_per_atom": 113, "magnetic_order": "antiferromagnetic"}, "notes_on_the_results": {"notes": ["None of the figures below is given as a value, since it is an oxide or a halide that comes out as a metal, which is often false and then spoils the anisotropy.", "Spin–orbit coupling is added to the collinear state by second variation. In r²SCAN the spin moments within atomic spheres are Ir ±0.62, O1 ±0.10, O2 ±0.10, O3 ±0.10 μB.", "The easiest direction comes out as [1 0 −0.16]. Spins along b cost 0.25 meV per magnetic atom more, and along [1 0 0.78], the hardest, 4.82. The barrier between the first two is K = 0.39 MJ/m³, to within about 0.46 from the k-points and their smearing.", "Orbital moments within atomic spheres, in second variation, with the spins along [1 0 −0.16] and then along b, and positive where parallel to the atom's spin: Ir −0.052 and −0.048; O1 0.004 and −0.003; O2 0.011 and 0.011; O3 −0.003 and 0.004 μB.", "In the calculated order, spins are parallel out to 5.22 Å, and opposed in 4/5 of the Ir–Ir pairs at 5.26 Å and in none at 7.41 Å. The real crystal's pattern can be another.", "The remaining notes are on the crystal's structure and ground state.", "Spin–orbit coupling takes the ground state's density of states at the Fermi level from 0.15 to 0.20 per eV per atom."]}, "run_times": {"this_property": ["r²SCAN single point with force-theorem magnetic anisotropy, 2 runs (16 atoms, 192 k-points, spin-polarised): 53 s and 4.1 min (1,536-point k-mesh for the non-self-consistent bands) on 16 vCPUs (AMD EPYC).", "pymatgen, Ewald sums of magnetic dipoles: 2 s on 4 vCPUs (AMD EPYC).", "Together these used 80 vCPU-minutes."]}}